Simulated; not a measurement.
{"formula": "Ba4PtTi2O10", "space_group": "Cmce", "property": "Seebeck coefficient against doping and temperature", "of": {"carriers": "electrons"}, "method": {"name": "Boltzmann equation at a constant relaxation time, on HSE06's bands with spin–orbit coupling, as our own script fitted them to its levels and r²SCAN's", "program": "The DFT code and BoltzTraP2 26.3.1", "known_error": "In our only tests with gaps over 1 eV in r²SCAN, on three oxides and TiCoSb, whose gaps reach 2.2 eV, it fell short of all 14 measured coefficients, typically by a third. Our checks add no k-points between the lines that a note describes, so a value can occasionally be off by several times what they show, above all where many bands cross near an edge, as in a supercell."}, "notes": ["Each mass is that of one parabolic band with as many electrons and the same conductivity or Seebeck coefficient.", "While one sign of carrier conducts, the coefficient depends on how the relaxation time changes with energy, and not on its length. The second set of values has scattering in proportion to the density of states, which in doped crystals missed measurements by more, nearly always falling short, and sometimes had the wrong sign.", "The highest power factor is sought among the dopings of 10¹⁷ to 10²¹ per cm³ that give the coefficient the carriers' own sign, and leave the Fermi level within 0.5 eV of the gap.", "Doping only moves the Fermi level in the static crystal's bands, which is crude at 10²¹ per cm³. Phonon drag and polarons are left out, and whether the crystal can be so doped or so heated isn't calculated.", "The remaining notes are on the crystal's structure and ground state.", "In our tests on compounds of Rh, Ir, Pd, Pt or Au with oxygen or a halogen, the gap in r²SCAN was typically 30 to 50% narrower than HSE06's, which may itself be too wide.", "With spin–orbit coupling a gap in r²SCAN is usually too narrow, so it needn't be nearer the real one than the gap without."], "caution": "Some of these results are doubtful; see the notes after them.", "values": {"net_doping_per_cm3": [1e+18, 1e+19, 1e+20, 1e+21], "seebeck_coefficient_microvolt_per_K": {"300 K": [-621, -423, -228, -73], "600 K": [-697, -498, -302, -115], "900 K": [-734, -535, -337, -142]}, "seebeck_coefficient_with_scattering_by_density_of_states_microvolt_per_K": {"300 K": [-592, -394, -199, -64], "600 K": [-675, -477, -281, -114], "900 K": [-719, -521, -324, -135]}, "seebeck_coefficient_by_axis_microvolt_per_K": {"a": {"300 K": [-632, -434, -239, -83], "600 K": [-709, -511, -314, -123], "900 K": [-742, -544, -345, -146]}, "b": {"300 K": [null, null, null, null], "600 K": [null, null, null, null], "900 K": [null, null, null, null]}, "c": {"300 K": [-591, -392, -194, -4], "600 K": [-641, -442, -243, -47], "900 K": [-674, -476, -278, -84]}}, "conductivity_over_relaxation_time_1e18_per_ohm_m_s": {"300 K": [0.017, 0.17, 1.7, 14], "600 K": [0.015, 0.15, 1.5, 13], "900 K": [0.014, 0.14, 1.3, 12]}, "conductivity_over_relaxation_time_by_axis_1e18_per_ohm_m_s": {"a": {"300 K": [0.038, 0.38, 3.8, 37], "600 K": [0.037, 0.37, 3.6, 35], "900 K": [0.035, 0.35, 3.5, 33]}, "b": {"300 K": [null, null, null, null], "600 K": [null, null, null, null], "900 K": [null, null, null, null]}, "c": {"300 K": [0.014, 0.14, 1.3, 5.4], "600 K": [0.0085, 0.084, 0.79, 4.3], "900 K": [0.0058, 0.058, 0.55, 3.5]}}, "fermi_level_above_the_conduction_band_bottom_eV": {"300 K": [-0.13, -0.07, 0.0, 0.11], "600 K": [-0.31, -0.19, -0.06, 0.1], "900 K": [-0.5, -0.32, -0.14, 0.08]}, "conductivity_mass_in_electron_masses": {"300 K": [1.6, 1.6, 1.7, 2.0], "600 K": [1.9, 1.9, 1.9, 2.1], "900 K": [2.1, 2.1, 2.1, 2.3]}, "seebeck_mass_in_electron_masses": {"300 K": [2.7, 2.7, 2.6, 2.5], "600 K": [2.4, 2.4, 2.4, 2.1], "900 K": [2.1, 2.1, 2.1, 1.9]}, "highest_power_factor_over_relaxation_time_1e10_W_per_m_K2_s": {"300 K": 9.8, "600 K": 20, "900 K": 26}, "doping_at_that_power_factor_per_cm3": {"300 K": 2e+20, "600 K": 5e+20, "900 K": 7e+20}, "seebeck_coefficient_at_that_power_factor_microvolt_per_K": {"300 K": -158, "600 K": -169, "900 K": -178}, "gap_of_these_bands_eV": 3.6}, "structure": {"cell": {"a": 5.786, "b": 13.403, "c": 13.134}, "sites": [["Ba", "8f", 0, 0.0306, 0.3593], ["Ba", "8f", 0, 0.2346, 0.1049], ["Pt", "4a", 0, 0, 0], ["Ti", "8f", 0, 0.1368, 0.8444], ["O", "8e", 0.25, 0.3767, 0.25], ["O", "8f", 0, 0.0352, 0.151], ["O", "8f", 0, 0.2302, 0.351], ["O", "16g", 0.2251, 0.1095, 0.9615]], "relaxed_in": "r²SCAN", "starting_structure": "a calculated one from the Materials Project"}, "ground_state": {"method": "r²SCAN", "program": "dft", "energy_above_hull_meV_per_atom": 0, "magnetic_order": "none"}, "notes_on_the_results": {"notes": ["The bands are r²SCAN's, corrected by a fit to HSE06's own levels at 36 k-points. Near the edges the fit misses a point that is left out of it by about 1 meV, on average.", "The bands have a gap of 3.60 eV, against a gap of 2.32 eV in r²SCAN with spin–orbit coupling.", "The sums count the calculated bands' states within 1.2 eV of the band edges, with BoltzTraP2's limit on the Fermi function's argument (fd._FD_XMAX) set to 60. For the second set, our script finds the mean squared velocity at each energy in bins of 0.005 meV, on up to eight randomly shifted k-meshes.", "BoltzTraP2 interpolated the bands from 360 k-points that symmetry leaves distinct, and misses further points near the edges by about 1 meV. The crystal's lattice planes lie up to 13.1 Å apart, so each k-point near a band edge was put on a line of 16 across the zone, at right angles to those planes. As a check, the sums were repeated with lines of half as many, and with a Fourier series that is smoother from one line to the next, each time with other random shifts. That changes the given tables of Seebeck coefficients and conductivities by 4% or less, with a coefficient's size taken as at least 86 μV/K and at most 500. Any that it changes by over 5%, or doesn't give, is null, as is an axis's coefficient wherever its conductivity is. So is any mass or power factor that rests on one, or itself changes by over 10%, or whose best doping isn't settled. The values along an axis are null wherever it conducts under 2% as well as the best, since the fit's errors of a few meV can exceed the bands' own dispersion along it.", "The values without an axis are for grains of all orientations side by side. It can conduct under 5% as well along b as it does at best, so the coefficient there is of little use.", "The remaining notes are on the crystal's structure and ground state.", "The ground state's band edges weren't searched for again with spin–orbit coupling, so its gap with that may be too wide."]}, "run_times": {"this_property": ["r²SCAN+SOC single point with band energies, 5 runs (34 atoms, 16 k-points): from 32 s (bands at 6 k-points) to 74 s (bands at 34 k-points) on 16 vCPUs (AMD EPYC), summing to 5.2 min.", "Gaussian-process model of a hybrid's correction to the bands, 3 runs: 1 to 2 s each on 4 vCPUs (AMD EPYC), summing to 4 s.", "HSE06+SOC single point with band energies, 5 runs (34 atoms, 12 k-points, bands at 6 k-points, light settings): 2.1 to 3.0 min each on 32 vCPUs (AMD EPYC), summing to 12 min.", "r²SCAN+SOC single point with band energies, 6 runs (34 atoms, 16 k-points): from 75 s to 4.1 min (both of those: bands at 48 k-points) on 16 vCPUs (Intel Xeon), summing to 17 min.", "BoltzTraP2, band interpolation and Boltzmann transport, 3 runs (34 atoms, 22 bands): from 16 s (195 irreducible k-points) to 24 s (360 irreducible k-points) on 4 vCPUs, summing to 63 s.", "Together these used 13 vCPU-hours."]}}